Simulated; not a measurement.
{"formula": "Ag4Au8In", "space_group": "Pmm2", "property": "Mössbauer parameters", "of": {"nucleus": "197Au"}, "method": {"name": "r²SCAN", "program": "dft", "known_error": "Those of linear gold(I) were 11 to 38% too small, and those of square-planar gold(III) up to 1.9 mm/s off, most of all where the measured one is near zero."}, "notes": ["Spin–orbit coupling is left out, which can move the gradients at and beside Au and In. In our tests it moved some heavy elements' by next to nothing, and Bi's in Bi₂Se₃ by over half.", "Where the asymmetry is near 1, the signs and Vzz's axis say little."], "caution": "Some of these results are doubtful; see the notes after them.", "structure": {"cell": {"a": 2.897, "b": 4.711, "c": 17.735}, "sites": [["Ag", "1a", 0, 0, 0], ["Ag", "1b", 0, 0.5, 0.1912], ["Ag", "1c", 0.5, 0, 0.4284], ["Ag", "1d", 0.5, 0.5, 0.6309], ["Au", "1a", 0, 0, 0.2856], ["Au", "1a", 0, 0, 0.5701], ["Au", "1b", 0, 0.5, 0.4807], ["Au", "1b", 0, 0.5, 0.9023], ["Au", "1c", 0.5, 0, 0.1421], ["Au", "1c", 0.5, 0, 0.8585], ["Au", "1d", 0.5, 0.5, 0.0485], ["Au", "1d", 0.5, 0.5, 0.3349], ["In", "1a", 0, 0, 0.7236]], "relaxed_in": "r²SCAN", "starting_structure": "a calculated one from the Alexandria database"}, "values": {"sites": {"Au1": {"isomer_shift_mm_per_s": null, "quadrupole_splitting_mm_per_s": 0.28, "Vzz_1e21_V_per_m2": 2.63, "asymmetry": 0.14, "Vzz_axis": "along c"}, "Au2": {"isomer_shift_mm_per_s": null, "quadrupole_splitting_mm_per_s": -0.37, "Vzz_1e21_V_per_m2": -3.48, "asymmetry": 0.03, "Vzz_axis": "along b"}, "Au3": {"isomer_shift_mm_per_s": null, "quadrupole_splitting_mm_per_s": 0.18}, "Au4": {"isomer_shift_mm_per_s": null, "quadrupole_splitting_mm_per_s": 1.09, "Vzz_1e21_V_per_m2": 9.91, "asymmetry": 0.5, "Vzz_axis": "along c"}, "Au5": {"isomer_shift_mm_per_s": null, "quadrupole_splitting_mm_per_s": -0.21}, "Au6": {"isomer_shift_mm_per_s": null, "quadrupole_splitting_mm_per_s": -0.73, "Vzz_1e21_V_per_m2": -6.83, "asymmetry": 0.13, "Vzz_axis": "along a (towards a neighbouring Au)"}, "Au7": {"isomer_shift_mm_per_s": null, "quadrupole_splitting_mm_per_s": 0.27, "Vzz_1e21_V_per_m2": 2.26, "asymmetry": 0.83, "Vzz_axis": "along c"}, "Au8": {"isomer_shift_mm_per_s": null, "quadrupole_splitting_mm_per_s": 0.36, "Vzz_1e21_V_per_m2": 3.27, "asymmetry": 0.48, "Vzz_axis": "along c"}}}, "ground_state": {"method": "r²SCAN", "program": "dft", "energy_above_hull_meV_per_atom": 66, "magnetic_order": "none"}, "notes_on_the_results": {"notes": ["The parameters are for atoms at rest. Velocities are for the γ ray of 77.3 keV. The splitting has the sign of eQVzz, for the ground level's tabulated quadrupole moment Q of +547 mb (Stone, IAEA, INDC(NDS)-0833, 2021). A site's number counts its element's sites in the structure's order.", "At Au1 the isomer shift comes out as −0.14 mm/s.", "At Au1, a coarser mesh of k-points changes the quadrupole splitting by 0.02 mm/s.", "At Au2 the isomer shift comes out as +1.06 mm/s.", "At Au2, a coarser mesh of k-points changes the quadrupole splitting by 0.09 mm/s.", "At Au3 the isomer shift comes out as +0.30 mm/s.", "At Au3, a coarser mesh of k-points changes the quadrupole splitting by 0.09 mm/s.", "So its gradient, in 10²¹ V/m², isn't given as a value: Vzz = +1.57 along c and η = 0.79.", "At Au4 the isomer shift comes out as 0.00 mm/s.", "At Au5 the isomer shift comes out as +0.28 mm/s.", "At Au5, a coarser mesh of k-points changes the quadrupole splitting by 0.06 mm/s.", "So its gradient, in 10²¹ V/m², isn't given as a value: Vzz = −1.94 along a (towards a neighbouring Au) and η = 0.49.", "At Au6 the isomer shift comes out as +0.76 mm/s.", "At Au6, a coarser mesh of k-points changes the quadrupole splitting by 0.06 mm/s.", "At Au7 the isomer shift comes out as +0.24 mm/s.", "At Au7, a coarser mesh of k-points changes the quadrupole splitting by 0.04 mm/s.", "At Au8 the isomer shift comes out as −0.22 mm/s.", "At Au8, a coarser mesh of k-points changes the quadrupole splitting by 0.08 mm/s.", "By Löwdin's projections in the DFT code, Au2's d orbitals hold 9.76 electrons, and dxy + dx²−y² − (dxz + dyz)/2 − dz² is −0.02, with z along the axis of Vzz; Au4's d orbitals hold 9.79 electrons, and dxy + dx²−y² − (dxz + dyz)/2 − dz² is −0.04, with z along the axis of Vzz; Au6's d orbitals hold 9.73 electrons, and dxy + dx²−y² − (dxz + dyz)/2 − dz² is +0.02, with z along the axis of Vzz. These counts move charge from anions to cations, so they compare only between sites with like neighbours, and to about 0.03 electron. A positive imbalance makes Vzz more positive, but uneven p orbitals, which aren't counted, often outweigh it.", "The isomer shift is against a source in Pt, from the density at the nucleus by a straight line that is fitted to the measured shifts of 12 sites. It misses those by nearly a fifth of their range, so the shift isn't given as a value."]}, "run_times": {"this_property": ["r²SCAN single point with electric field gradients (13 atoms, 792 k-points): 3.1 min on 4 vCPUs (Intel Xeon).", "r²SCAN single point with electric field gradients on a coarser k-mesh as a check (13 atoms, 364 k-points): 1.9 min on 4 vCPUs (Intel Xeon).", "r²SCAN single point (13 atoms, 364 k-points): 19 s on 16 vCPUs (AMD EPYC).", "Together these used 25 vCPU-minutes."]}}